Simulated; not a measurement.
{"formula": "PbZrO3", "space_group": "Pbam", "property": "a dopant's or impurity's charge states, levels and formation energy", "of": {"defect": "Ce on Pb's site", "site": ["Pb", "4h", 0.1936, 0.1242, 0.5]}, "series": ["Guests on Pb's site in PbZrO3 (Pbam)", "Ce on Pb's site in different crystals"], "results": {"r²SCAN": {"method": {"name": "r²SCAN supercell at one k-point, searched from several starting structures in PBEsol, corrected for its size, and set against HSE06's band edges, with the energies of the states that are stable or nearly so from a larger supercell of 160 atoms", "program": "VASP 6.6.1 for the supercells and the alignment of the band edges, and our DFT code for the host's permittivities, gap in HSE06 and competing phases, with our own scripts for the search, the relaxations and the size correction", "known_error": "Levels of a 4f shell weren't checked against measurement. In r²SCAN, Eu's lay 1.1 and 2.9 eV nearer the valence band, in two crystals, than an empirical model of spectra puts them. Formation energies were checked only for 8 interstitial 3d metals in Si, and were 0.43 eV (16%) from measured ones on average, and mostly too low.", "formation_energies": "They are VASP's, all shifted by under 0.01 eV, which is our DFT code's difference from it on single points at a charge of +1, each with its own elements. That is because VASP's PAW files here are lighter."}, "values": {"host_band_gap_in_HSE06_eV": 3.85, "stable_charges": null, "transition_levels": [{"charges": "+2/+1", "above_valence_band_eV": 1.66, "below_conduction_band_eV": 2.19}, {"charges": "+1/0", "above_valence_band_eV": null, "below_conduction_band_eV": null}], "formation_energy_with_fermi_level_at_valence_band_top_eV": {"+2": -3.33, "+1": -1.67, "0": null}, "formation_energy_with_fermi_level_in_mid_gap_eV": 0.26, "growth_for_these_energies": {"favours_the_defect": "most", "chemical_potentials_from_elements_at_0_K_eV": {"Ce": -6.18, "Pb": 0.0}, "in_equilibrium_with": ["the phases into which the crystal would decompose, in its place", "elemental Pb", "solid PbO from the Materials Project", "solid CeO₂ from the Materials Project"]}, "unpaired_electrons": {"+2": 0, "+1": 1}, "capture_of_a_carrier": {"charge_before": 2, "captures": "electron", "zero_phonon_line_eV": 2.19, "relaxation_energy_eV": 0.9, "mean_phonon_energy_meV": 57, "huang_rhys_factor": 15.7, "classical_barrier_to_nonradiative_capture_eV": 0.46, "emission_peak_if_radiative_eV": 1.29, "emission_width_at_300_K_eV": 0.6}}, "bader_charges": {"method": "Bader's partition of r²SCAN's density in our DFT code, on VASP's structures and spins, in units of e. They are usually much smaller than formal charges.", "by_the_cell's_charge": {"+2": {"guest": 2.4, "atom_that_it_replaces": 1.38, "nearest_neighbours": [{"element": "O", "count": 8, "mean_charge": -1.32, "in_the_perfect_crystal": -1.35}]}, "+1": {"guest": 2.16, "atom_that_it_replaces": 1.38, "nearest_neighbours": [{"element": "O", "count": 8, "mean_charge": -1.36, "in_the_perfect_crystal": -1.35}]}, "−1": {"guest": 2.13, "atom_that_it_replaces": 1.38, "nearest_neighbours": [{"element": "O", "count": 8, "mean_charge": -1.36, "in_the_perfect_crystal": -1.35}]}}}, "second_code": {"method": "Our DFT code repeated the stable states in r²SCAN as single points on VASP's structures and spins, with its own PAW files and its own energies of the elements. It then searched each for a lower electronic state, with the spin free and the atoms held. The structures, the band edges, any change in a larger supercell and any hydrogen-like estimate are taken from the first calculation, so those aren't checked.", "levels_above_valence_band": {"(+2/+1)": {"VASP_eV": 1.66, "dft_eV": 1.66, "difference_as_percent_of_the_gap": -0.1}}, "formation_energy_from_the_elements_in_mid_gap": {"VASP_eV": -5.93, "dft_eV": -5.93, "difference_as_percent": 0.0}, "search_by_charge": {"+2": "It found no state more than 0.05 eV lower.", "+1": "It found no state more than 0.05 eV lower.", "−1": "It found no state more than 0.05 eV lower."}}, "g0w0": {"method": "Our DFT code ran G₀W₀ from r²SCAN, without spin–orbit coupling, on the host's own cell, with a k-mesh of 3×2×2, and on the defect's closed shells, with the supercell's 80 sites and one k-point. A closed shell's quasiparticle gives the level with the atoms held, and our own code corrects that for the cell's size, taking its charge as a point. VASP's energy of the relaxation that follows is added where an electron leaves, and subtracted where one arrives. A level that takes several electrons at once is the mean of its steps. These levels weren't converged in the cell's size or checked against measurements, and a d or f level can depend strongly on the functional from which G₀W₀ starts.", "host's_gap_eV": 4.21, "levels": {"(+2/+1)": {"r²SCAN's_level_as_percent_of_HSE06's_gap": 43, "doubt": "Our DFT code warned of this quasiparticle, or it mixes several of r²SCAN's orbitals.", "G₀W₀'s_level_above_its_valence_band_eV": 1.39, "as_percent_of_its_gap": 33, "steps": [{"from_charge": 2, "to_charge": 1, "G₀W₀'s_level_with_the_atoms_held_eV": 2.25, "r²SCAN's_relaxation_energy_eV": 0.9, "change_in_a_larger_supercell_eV": 0.04}]}}}}, "HSE06": {"method": {"name": "HSE06 supercell at one k-point, with the atoms relaxed from where r²SCAN left them after a search in PBEsol, and corrected for its size, with r²SCAN's changes of energy in a larger supercell of 160 atoms", "program": "Our DFT code, after the semilocal runs in VASP 6.6.1, with our own scripts for the search, the relaxations and the size correction", "known_error": "Levels of a 4f shell weren't checked against measurement. In r²SCAN, Eu's lay 1.1 and 2.9 eV nearer the valence band, in two crystals, than an empirical model of spectra puts them."}, "values": {"host_band_gap_eV": 3.93, "stable_charges": null, "transition_levels": [{"charges": "+2/+1", "above_valence_band_eV": 1.15, "below_conduction_band_eV": 2.77}, {"charges": "+1/-1", "above_valence_band_eV": null, "below_conduction_band_eV": null}], "capture_of_a_carrier": {"charge_before": 2, "captures": "electron", "zero_phonon_line_eV": 2.77, "relaxation_energy_eV": 1.19, "mean_phonon_energy_meV": 60, "huang_rhys_factor": 19.7, "classical_barrier_to_nonradiative_capture_eV": 0.53, "emission_peak_if_radiative_eV": 1.58, "emission_width_at_300_K_eV": 0.69}}}, "DD-RSH-CAM": {"method": {"name": "DD-RSH-CAM supercell at one k-point, with the atoms relaxed from where r²SCAN left them after a search in PBEsol, and corrected for its size, with r²SCAN's changes of energy in a larger supercell of 160 atoms", "program": "Our DFT code, after the semilocal runs in VASP 6.6.1, with our own scripts for the search, the relaxations and the size correction", "known_error": "Levels of a 4f shell weren't checked against measurement. In r²SCAN, Eu's lay 1.1 and 2.9 eV nearer the valence band, in two crystals, than an empirical model of spectra puts them."}, "values": {"stable_charges": null, "transition_levels": null}}}, "agreement": "This defect has no settled list of stable charges in r²SCAN, HSE06 or DD-RSH-CAM, so the functionals aren't compared on those, or on whether it has donor or acceptor levels. The one level that can be compared is (+2/+1): r²SCAN and HSE06 put it 43% and 29% of the way up their gaps, and differ by 14% of the gap. Levels that aren't settled in r²SCAN, HSE06 and DD-RSH-CAM are left out of this comparison, and may differ more. These results aren't independent: the hybrids start from r²SCAN's structures and spins, or from each other's, and try no other charge, and r²SCAN takes HSE06's band edges.", "formation_energy_from_the_elements_in_mid_gap": {"about": "The guest comes from its element at 0 K, and any atom that it replaces returns to its own, so no compound limits their chemical potentials. The Fermi level is in the middle of HSE06's gap, and each method has its own lowest charge there. The elements have r²SCAN's structures and magnetic orders in each method, but for weak moments and moves worth under 0.05 eV, and any change that r²SCAN found in a larger supercell is added in each. Unless it's noted otherwise, the r²SCAN and rev-vdW-DF2 values are VASP's, shifted by our DFT code's difference from it on single points in r²SCAN. The HSE06 value comes from the same code and supercells as its levels, with no dispersion forces. The rev-vdW-DF2 value comes from single points in VASP on r²SCAN's structures and spins, at each charge within 0.5 eV of the lowest in r²SCAN. HSE06's and rev-vdW-DF2's formation energies haven't been checked against measurements. The charge in mid-gap is +1 in r²SCAN, +2 in rev-vdW-DF2.", "r²SCAN": {"program": "VASP, shifted towards our DFT code", "charge": 1, "energy_eV": -5.93}, "HSE06": {"no_value": "It isn't settled in this method."}, "rev-vdW-DF2": {"program": "VASP, shifted towards our DFT code", "charge": 2, "energy_eV": -5.21}, "agreement": {"on_the_sign": "they agree", "spread_eV": 0.72, "spread_as_percent_of_the_mean_size": 13}}, "explaining_quantities": {"about": "These are for the first supercell, and the charges that came out stable, except those whose energy is only an estimate. Each functional relaxes from the last one's structure, and stops once it's predicted to gain under 8 meV more (16 in r²SCAN, after its first step), so distances may be a few hundredths of an Å off its own minimum, or still the last one's. One k-point can split bonds that should be equal, by as much as 6% for a soft centre in a narrow gap, and so a splitting of that size doesn't show a real distortion. A guest's move off its site may be false too. Orbitals are Kohn–Sham ones at the supercell's one k-point, which misses the band edges, and count from that functional's own valence-band top with no correction for the cell's charge, so they aren't transition levels. The nearest atoms needn't all be bonded.", "host_band_edges_on_r²SCAN's_structure_with_the_mean_potentials_aligned": {"r²SCAN": {"valence_band_top_eV": 0.0, "conduction_band_bottom_eV": 3.27}, "HSE06": {"valence_band_top_eV": -0.44, "conduction_band_bottom_eV": 3.41}}, "host_static_permittivity_in_r²SCAN_principal_values": [45.6, 101.4, 156.6], "r²SCAN": {"moments_and_shares": "within VASP's atomic spheres", "nearest_atoms_of_the_replaced_atom_Å": {"O": [2.51, 2.51, 2.51, 2.65, 2.83, 2.83, 3.01, 3.01]}, "by_charge": {"+2": {"is_settled": false, "nearest_atoms_Å": {"O": [2.33, 2.33, 2.35, 2.37, 2.53, 2.55, 2.64, 2.67]}, "guest_off_its_site_Å": 0.1, "largest_move_of_a_host_atom_Å": 0.42, "the_cell's_moment_μB": 0, "highest_filled_orbital": {"eV": -0.23, "percent_on_the_guest": 1}, "lowest_empty_orbital": {"eV": 1.0, "percent_on_the_guest": 97}}, "+1": {"is_settled": false, "no_atom_moved_in_this_functional": true, "nearest_atoms_Å": {"O": [2.47, 2.5, 2.5, 2.53, 2.65, 2.65, 2.66, 2.66]}, "guest_off_its_site_Å": 0.05, "largest_move_of_a_host_atom_Å": 0.33, "the_cell's_moment_μB": 1, "moment_on_the_guest_μB": 0.96, "highest_filled_orbital": {"eV": 2.21, "percent_on_the_guest": 98}, "lowest_empty_orbital": {"eV": 3.28, "percent_on_the_guest": 98}}, "-1": {"is_settled": false, "nearest_atoms_Å": {"O": [2.34, 2.47, 2.49, 2.54, 2.58, 2.65, 2.65, 2.75]}, "guest_off_its_site_Å": 0.08, "largest_move_of_a_host_atom_Å": 0.84, "the_cell's_moment_μB": 1, "moment_on_the_guest_μB": 0.95, "highest_filled_orbital": {"eV": 2.48, "percent_on_the_guest": 94}, "lowest_empty_orbital": {"eV": 3.49, "percent_on_the_guest": 94}}}}, "HSE06": {"moments_and_shares": "Hirshfeld's and Voronoi's, in our DFT code", "nearest_atoms_of_the_replaced_atom_Å": {"O": [2.46, 2.5, 2.5, 2.69, 2.81, 2.81, 3.04, 3.04]}, "by_charge": {"+2": {"is_settled": false, "nearest_atoms_Å": {"O": [2.27, 2.3, 2.3, 2.38, 2.48, 2.5, 2.69, 2.72]}, "guest_off_its_site_Å": 0.11, "largest_move_of_a_host_atom_Å": 0.42, "the_cell's_moment_μB": 0, "highest_filled_orbital": {"eV": -0.3, "percent_on_the_guest": 0}, "lowest_empty_orbital": {"eV": 2.3, "percent_on_the_guest": 95}}, "+1": {"is_settled": false, "nearest_atoms_Å": {"O": [2.48, 2.51, 2.51, 2.52, 2.64, 2.65, 2.69, 2.7]}, "guest_off_its_site_Å": 0.07, "largest_move_of_a_host_atom_Å": 0.31, "the_cell's_moment_μB": 1, "moment_on_the_guest_μB": 0.99, "highest_filled_orbital": {"eV": 0.72, "percent_on_the_guest": 95}, "lowest_empty_orbital": {"eV": 4.53, "percent_on_the_guest": 1}}, "-1": {"is_settled": false, "nearest_atoms_Å": {"O": [2.34, 2.48, 2.48, 2.51, 2.58, 2.64, 2.69, 2.71]}, "guest_off_its_site_Å": 0.08, "largest_move_of_a_host_atom_Å": 0.85, "the_cell's_moment_μB": 1, "moment_on_the_guest_μB": 0.99, "highest_filled_orbital": {"eV": 2.54, "percent_on_the_guest": 1}, "lowest_empty_orbital": {"eV": 4.28, "percent_on_the_guest": 0}}}}}, "structure": {"host": {"relaxed_in": "r²SCAN", "relaxed_by": "our DFT code", "cell": {"a": 5.916, "b": 11.826, "c": 8.22}, "sites": [["Pb", "4g", 0.2027, 0.1301, 0], ["Pb", "4h", 0.1936, 0.1242, 0.5], ["Zr", "8i", 0.2397, 0.3762, 0.2504], ["O", "4e", 0, 0, 0.2963], ["O", "4f", 0, 0.5, 0.2687], ["O", "4g", 0.1987, 0.9032, 0], ["O", "4h", 0.2235, 0.8446, 0.5], ["O", "8i", 0.0328, 0.2382, 0.2205]], "starting_structure": "a measured one from the Crystallography Open Database"}, "defect_in_r²SCAN": {"supercell_vectors_Å": [[-5.916, 0.0, 8.22], [5.916, 0.0, 8.22], [0.0, 11.826, 0.0]], "the_16_nearest_atoms_from_the_guest_by_charge_Å": {"+2, not settled": [["O", -1.07, -1.43, -1.5], ["O", -1.06, -1.42, 1.51], ["O", -2.31, 0.42, 0.01], ["O", 0.6, 2.3, 0.01], ["O", -0.73, 1.19, -2.11], ["O", -0.74, 1.2, 2.13], ["O", 1.65, -1.22, -1.67], ["O", 1.66, -1.23, 1.68], ["Zr", -2.63, 0.0, -2.06], ["O", 0.25, -3.33, 0.01], ["Zr", -2.63, 0.0, 2.07], ["O", 3.54, 0.37, 0.01], ["O", 2.17, 1.69, -2.28], ["O", 2.16, 1.69, 2.3], ["Zr", 0.47, -2.93, -2.02], ["Zr", 0.48, -2.93, 2.04]], "+1, not settled": [["O", 0.47, 2.42, 0.0], ["O", -1.24, -1.47, 1.59], ["O", -1.24, -1.47, -1.59], ["O", -2.5, 0.4, 0.0], ["O", 1.55, -1.26, -1.74], ["O", -0.9, 1.24, -2.16], ["O", 1.56, -1.26, 1.74], ["O", -0.91, 1.25, 2.17], ["O", 0.11, -3.29, 0.0], ["O", 3.35, 0.37, 0.0], ["Zr", -2.75, 0.0, -2.04], ["Zr", -2.74, 0.0, 2.04], ["O", 2.0, 1.68, 2.28], ["O", 2.0, 1.69, -2.27], ["Zr", 0.31, -2.91, -2.04], ["Zr", 0.32, -2.91, 2.04]], "-1, not settled": [["O", 1.22, -0.86, -1.8], ["O", 0.48, 2.42, -0.05], ["O", -1.24, -1.54, 1.51], ["O", -2.51, 0.37, -0.04], ["O", -1.27, -1.55, -1.62], ["O", 1.54, -1.24, 1.76], ["O", -0.91, 1.23, 2.16], ["O", -0.95, 1.27, -2.24], ["O", 0.55, -3.25, -0.08], ["O", 3.33, 0.3, -0.06], ["Zr", -2.74, -0.05, 1.99], ["O", 2.02, 1.67, 2.19], ["Zr", -2.71, -0.01, -2.09], ["O", 2.03, 1.69, -2.35], ["Zr", 0.43, -2.83, -2.08], ["Zr", 0.28, -2.95, 2.02]]}}}, "notes": {"on all the methods": ["The perfect crystal gains by a distortion that a defect or a carrier set off in another calculation, so it is probably unstable at 0 K. These numbers count from the undistorted form, and a state whose cell has taken up that distortion comes out too low.", "Charges from +2 to −2 were calculated, in a supercell of 80 atoms whose images lie 10.1 Å apart. There, at one mean-value k-point, away from Γ, VASP relaxed 108 defect structures with PBEsol, and then, with r²SCAN, the best at each charge that the defect held. A relaxation stops, often at its first step in the second functional, once it is predicted to gain under 4 meV more in the first or 8 meV in the second (16 after its first step), and that gain is counted. One that runs out of steps may have up to 50 meV left. The size correction (after Kumagai and Oba) uses a static permittivity of 46 to 157 by axis. Of the structures in PBEsol, 40 began from random distortions on the reported site, at charges of +2, +1, −1 and −2, and four of these came to no usable end. Where PBEsol left other forms near the best there, the lowest few were relaxed in r²SCAN too. That stage found no clearly lower state that is counted. Each of two sites of Pb had its own search through the charges. The numbers here are for the site Pb2, on which the defect costs least in PBEsol at a charge of +2.", "An element's sites are numbered in the order in which the structure lists them.", "Every value leaves out spin–orbit coupling, which in r²SCAN narrows the host's gap by 0.29 eV (9%).", "The host was relaxed with its symmetry kept. On a coarser k-mesh that both codes took, VASP's gap with the supercell's PAW files differs from our DFT code's in HSE06 by +0.016 eV (+0.4%), and in DD-RSH-CAM by +0.048 eV (+1.1%). The conduction-band bottom is set by our DFT code's gap, so depths below it from VASP's cells would change by as much against VASP's own.", "DD-RSH-CAM's share of exact exchange comes from the electronic permittivity in r²SCAN, and wasn't made self-consistent. Fitted to the screening in the random-phase approximation on r²SCAN's bands, its inverse range is 1.36 Å⁻¹.", "The search can still miss a lower structure. In 91 settled defects of a random sample, twelve further random starting structures at each charge that they held lowered the least energy at some Fermi level by over 0.1 eV in 11, in r²SCAN's first supercell. The median of those falls was 0.4 eV (17% of the gap), and the largest 1.9 eV. Counting unstable charges too, 27 of 424 states fell by over 0.1 eV. This record's values include no such further random structures.", "To scale any error here, 0.1 eV is 2.6% of this crystal's gap in HSE06. The tests and other runs of ours that the methods' notes cite mostly used earlier builds of the programs."], "on r²SCAN": ["Aligned by the mean electrostatic potential, HSE06's valence-band top lies 0.45 eV below r²SCAN's, and its conduction-band bottom 0.14 eV above r²SCAN's, whose gap is 3.27 eV with the supercell's settings. Unless it is said below, a deep level stays put while those edges move, so its depth changes by that edge's shift.", "With r²SCAN, VASP also relaxed the states that are stable or nearly so in a larger supercell, of 160 atoms whose images lie 14.4 Å apart, and corrected them likewise. That changed their energies by +0.01 eV at +2, +0.05 eV at +1, −0.06 eV at 0, +0.06 eV at −1 and +0.33 eV at −2. The results include those changes, while the structures and the relaxation that follows a capture are the first cell's. Any other charge takes the change of the nearest one that was repeated. Counting from the valence-band top, the first cell alone gave (+2/+1) at 1.62 eV; (+1/−1) unsettled at 3.69 eV; (−1/−2) at 3.84 eV.", "The level (+1/0) isn't given: a further electron may well be held like the one before it, but this method can't show how deeply. Whatever that state's energy, the charges +1 and −1 cross 3.69 eV above the valence-band top and 0.16 eV below the conduction-band bottom, so the donor level is at least that deep.", "At a charge of +2, it has 8 O at 2.33 to 2.67 Å, where Pb had 8 O at 2.49 to 3.01 Å. At a charge of +1, with one unpaired electron and 98% of the atoms' spin on one Ce, it has 8 O at 2.47 to 2.66 Å, where Pb had 8 O at 2.49 to 3.01 Å. At a charge of −1, with one unpaired electron and 97% of the atoms' spin on one Ce, it has 8 O at 2.34 to 2.75 Å, where Pb had 8 O at 2.49 to 3.01 Å, and one O atom has moved 0.8 Å towards the defect's site.", "These energies put the crystal 34 meV per atom above its competing phases of other formulas, so it is taken as level with them, which narrows the chemical potentials' range or fixes them.", "At a charge of +2 the defect can capture an electron from the conduction-band bottom, which frees 2.19 eV. The atoms then move, by 2.5 amu^½ Å in mass-weighted distance, and give 0.90 eV to phonons, so the emission peaks at 1.29 eV. Of that relaxation, 0.30 eV is the correction for the cell's size, mostly for the ions' polarisation beyond it. The motion and its forces are only those within the cell. By the forces that set off that motion, the phonons' mean energy is 57 meV, and so the Huang–Rhys factor is 16. That makes the band 0.54 eV wide at half its height in the cold, and 0.60 eV at 300 K. The two states' parabolas cross 0.46 eV up, which is the classical barrier to capture without light. Any error in HSE06's gap passes into these energies. Stiff modes rule the phonons' mean energy, so the Huang–Rhys factor is a lower bound. This isn't the light of a transition within Ce's own d or f shells, which wasn't calculated. In our tests of an earlier version of this method in GaN, emission peaks were 0.15 to 0.9 eV too low, or 4 to 26% of its gap.", "At a charge of −2 at least one starting structure didn't settle, or moved atoms too far out for this cell, and is left out. Where Ce has a partly filled d or f shell, its levels are less sure, since r²SCAN misplaces such a shell. Spin–orbit coupling is left out, though it is strong in the f shell of Ce.", "The levels on the other site are only for information, and are from r²SCAN's energies in the first supercell, counted from HSE06's valence-band top. On Pb1 it costs 0.17 eV more in mid-gap, and has (+2/+1) at 1.56 eV; (+1/−3) at 3.62 eV; (−3/−4) at 3.84 eV.", "These further numbers aren't settled. By r²SCAN's own states, at +2, +1, 0, −1 and −2, (+1/0) lies 0.33 eV inside the conduction band. A carrier in a wide orbital is counted from its band edge there, and moves with it from r²SCAN to HSE06. The energy of so spread an electron depends on the cell. At its one k-point, the perfect crystal's lowest empty level lies 0.63 eV above the conduction-band bottom.", "Whether a charge more negative than 0 is stable isn't known, since that turns on an energy that this method can't give.", "These numbers aren't settled, and are only for information. The charges that came out stable are +2, +1 and −1. With the Fermi level at the valence-band top, the formation energy came out at 2.18 eV or less at a charge of 0, 5.72 eV at −1 and 9.83 eV at −2. A bound isn't a run's energy, but that of the next charge with a weakly bound carrier added. Counted from the valence-band top, the runs put the level (+1/−1) at 3.69 eV.", "O₂ is taken as no richer than at 1000 K and 1 bar, and all else is at 0 K. With the Fermi level less than 1.67 eV above the valence-band top its energy is below zero, so it would form until it had pushed the Fermi level back.", "In such a compound of Pb, HSE06's gap may be too wide as well as too narrow, and the levels' depths err with it. The edges' error also passes into the formation energies of charged states, and of those with a shallow or localised carrier.", "The chemical potentials rest on energies at 0 K in r²SCAN, by our DFT code, of the elements, the host and any competing phases, each relaxed within its symmetry and searched for lower magnetic states in small cells. Those phases were picked from lists of known and predicted crystals by earlier calculations and learned potentials' estimates, so one may have been missed. Unmeasured cells that seem to be only the host with a little of the guest weren't counted.", "Only the nearest neighbours are listed, so longer bonds may be left out."], "on HSE06": ["Our DFT code then relaxed the perfect cell and five of the defect's structures in HSE06, on the same lattice. The perfect cell's atoms moved by up to 0.05 Å, which gained 0.08 eV, and the defect's structures were given the same moves beforehand. The valence-band top and the gap of 3.92 eV are HSE06's by our DFT code for the crystal's own cell, whose atoms were relaxed likewise, but on a k-mesh and with its symmetry kept. That widened the gap by 0.07 eV.", "At each structure's end our DFT code searched for a lower electronic state, with the net spin free. The atoms were held in that search, so it can miss a state that is lower only once they have moved. For the states that count it found none more than 0.03 eV lower.", "With r²SCAN, VASP also relaxed the states that are stable or nearly so in a larger supercell, of 160 atoms whose images lie 14.4 Å apart, and corrected them likewise. That changed their energies by +0.01 eV at +2, +0.05 eV at +1, −0.06 eV at 0, +0.06 eV at −1 and +0.33 eV at −2. HSE06 wasn't run in that cell, and its energies at those charges are given the same changes. Any other charge takes the change of the nearest one that was repeated.", "As the Fermi level rises through the gap, the defect's charge seems to go from +2 to +1, then −1. (+2/+1) lies 1.15 eV above the valence-band top and 2.77 eV below the conduction-band bottom. (+1/−1) isn't settled: at a charge of 0, a further electron may well be held like the one before it, but this method can't show by how much. Whatever that state's energy, the charges +1 and −1 cross 3.74 eV above the valence-band top and 0.18 eV below the conduction-band bottom, so the donor level is at least that deep. The charge of −1 may not be stable at all, since the state at a charge of 0 may lie lower.", "Counting from the valence-band top, the study from r²SCAN's energies, in HSE06's gap of 3.85 eV on r²SCAN's structure, has (+2/+1) at 1.66 eV; (+1/−1) unsettled at 3.69 eV. Not all of that study's levels are settled.", "At a charge of +2, it has 8 O at 2.27 to 2.72 Å, where Pb had 6 O at 2.45 to 2.80 Å. At a charge of +1, with one unpaired electron and 99% of the atoms' spin on one Ce, it has 8 O at 2.48 to 2.70 Å, where Pb had 6 O at 2.45 to 2.80 Å. At a charge of −1, with one unpaired electron and 99% of the atoms' spin on one Ce, it has 8 O at 2.34 to 2.71 Å, where Pb had 6 O at 2.45 to 2.80 Å, and one O atom has moved 0.9 Å towards the defect's site.", "The defect's own relaxation in HSE06 gained 0.03 eV at +2, 0.02 eV at +1, 0.34 eV at 0, 0.04 eV at −1 and 0.13 eV at −2.", "At a charge of +2 the defect can capture an electron from the conduction-band bottom, which frees 2.77 eV. The atoms then move, by 3.2 amu^½ Å in mass-weighted distance, and give 1.19 eV to phonons, so the emission peaks at 1.58 eV. Of that relaxation, 0.33 eV is the correction for the cell's size, mostly for the ions' polarisation beyond it. The motion and its forces are only those within the cell. By the forces that set off that motion, the phonons' mean energy is 60 meV, and so the Huang–Rhys factor is 20. That makes the band 0.63 eV wide at half its height in the cold, and 0.69 eV at 300 K. The two states' parabolas cross 0.53 eV up, which is the classical barrier to capture without light. Any error in HSE06's gap passes into these energies. Stiff modes rule the phonons' mean energy, so the Huang–Rhys factor is a lower bound. This isn't the light of a transition within Ce's own d or f shells, which wasn't calculated. This hybrid's light, as it's calculated here, wasn't checked against measurement.", "At a charge of −2 at least one starting structure didn't settle, or moved atoms too far out for this cell, and is left out. Where Ce has a partly filled d or f shell, its levels are less sure, since its starting structures and spins come from semilocal functionals, and a hybrid too can misplace such a shell. Spin–orbit coupling is left out, though it is strong in the f shell of Ce.", "The levels on the other site are only for information, and are from r²SCAN's energies in the first supercell, counted from HSE06's valence-band top. On Pb1 it costs 0.17 eV more in mid-gap, and has (+2/+1) at 1.56 eV; (+1/−3) at 3.62 eV; (−3/−4) at 3.84 eV.", "These further numbers aren't settled. By HSE06's own states, at +2, +1, 0, −1 and −2, (+1/0) lies 0.03 eV inside the conduction band.", "In such a compound of Pb, HSE06's gap may be too wide as well as too narrow, and the levels' depths err with it.", "Only the nearest neighbours are listed, so longer bonds may be left out."], "on DD-RSH-CAM": ["Our DFT code then relaxed the perfect cell and five of the defect's structures in DD-RSH-CAM, on the same lattice. The perfect cell's atoms moved by up to 0.17 Å, which gained 0.35 eV, and the defect's structures were given the same moves beforehand. The valence-band top and the gap of 4.42 eV are DD-RSH-CAM's by our DFT code for the crystal's own cell, whose atoms were relaxed likewise, but on a k-mesh and with its symmetry kept. That widened the gap by 0.08 eV. DD-RSH-CAM's share of exact exchange falls from 100% at short range to 18% at long range, which is the inverse of the crystal's electronic permittivity, and is half way between at 0.4 Å. Where a band edge is made of d levels whose shell isn't full, DD-RSH-CAM's gap can be far too wide: by 1 to 3 eV in the monoxides from MnO to NiO (Liu et al., 2020, J. Phys.: Condens. Matter 32, 015502). In our tests it is 0.7 eV too wide in TiO₂, whose shell is empty, and in LiCoO₂, whose cobalt has no moment, it is 6.5 eV where HSE06 gives 4.2.", "At each structure's end our DFT code searched for a lower electronic state, with the net spin free. The atoms were held in that search, so it can miss a state that is lower only once they have moved. For the states that count it found none more than 0.03 eV lower.", "With r²SCAN, VASP also relaxed the states that are stable or nearly so in a larger supercell, of 160 atoms whose images lie 14.4 Å apart, and corrected them likewise. That changed their energies by +0.01 eV at +2, +0.05 eV at +1, −0.06 eV at 0, +0.06 eV at −1 and +0.33 eV at −2. DD-RSH-CAM wasn't run in that cell, and its energies at those charges are given the same changes. Any other charge takes the change of the nearest one that was repeated.", "Its levels in DD-RSH-CAM aren't settled, since not every run finished soundly.", "Counting from the valence-band top, the study from r²SCAN's energies, in HSE06's gap of 3.9 eV, has (+2/+1) at 1.66 eV; (+1/−1) unsettled at 3.69 eV. That puts (+2/+1) 2.19 eV below HSE06's conduction-band bottom. Not all of that study's levels are settled.", "These further numbers aren't settled. By DD-RSH-CAM's own states, at +2, +1, 0 and −1, (+2/+1) lies 1.46 eV above the valence-band top, and (+1/−1) lies 0.44 eV below the conduction-band bottom."]}, "run_times": ["HSE06 single point, with a search for lower states, in our DFT code (80 atoms): 17 s on one H100.", "HSE06 relaxation, with a search for lower states, in our DFT code (80 atoms): 17 s on one H200.", "HSE06 band edges of the host in our DFT code (40 atoms): 43 s on 16 vCPUs (AMD EPYC).", "HSE06 relaxation of the host's own cell in our DFT code (40 atoms): 519 s on 8 vCPUs (Intel Xeon).", "HSE06 band edges of the host in our DFT code (40 atoms): 272 s on 8 vCPUs (Intel Xeon).", "HSE06 relaxation, with a search for lower states, in our DFT code, 6 runs (80 atoms): 651 to 10,521 s each on 8 vCPUs (AMD EPYC, Intel Xeon).", "DD-RSH-CAM single point, with a search for lower states, in our DFT code (80 atoms): 790 s on 8 vCPUs (AMD EPYC).", "DD-RSH-CAM relaxation, with a search for lower states, in our DFT code, 6 runs (80 atoms): 965 to 15,752 s each on 8 vCPUs (AMD EPYC).", "DD-RSH-CAM band edges of the host in our DFT code (40 atoms): 105 s on 16 vCPUs (AMD EPYC).", "DD-RSH-CAM relaxation of the host's own cell in our DFT code (40 atoms): 431 s on 8 vCPUs (AMD EPYC).", "DD-RSH-CAM band edges of the host in our DFT code (40 atoms): 444 s on 8 vCPUs (Intel Xeon).", "DD-RSH-CAM relaxation, with a search for lower states, in our DFT code, which ended unfinished: 21,605 s on 8 vCPUs (Intel Xeon).", "HSE06 single point, with a search for lower states, in our DFT code (80 atoms): 3,637 s on 8 vCPUs (Intel Xeon).", "HSE06 single point of a reference in our DFT code, 2 runs (1 atoms): 18 to 25 s each on 8 vCPUs (AMD EPYC).", "r²SCAN single point, with a search for lower states, in our DFT code, 4 runs (80 atoms): 80 to 664 s each on 8 vCPUs (AMD EPYC, Intel Xeon).", "r²SCAN single point of a reference in our DFT code, 2 runs (1 atoms): 3 to 4 s each on 8 vCPUs (AMD EPYC).", "G₀W₀ of the host in our DFT code (40 atoms): 79 s on 16 vCPUs (AMD EPYC).", "G₀W₀ of a doped supercell in our DFT code (80 atoms): 83 s on 16 vCPUs (AMD EPYC)."]}